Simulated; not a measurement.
{"formula": "Hf6Ru5Rh", "space_group": "Immm", "property": "plasma frequency and Fermi velocity", "method": {"name": "r²SCAN", "program": "The DFT code and BoltzTraP2 26.3.1", "known_error": "In our tests on 28 metals, its plasma frequencies missed the measured ones by 13% in the median and were mostly too high, most of all in the magnets Fe and FeSn, at 1.7 and 2.6 times the measured."}, "notes": ["BoltzTraP2 interpolated the bands from 9786 irreducible k-points. The sums over the Fermi surface are at 300 K, without spin–orbit coupling. The plasma frequency is Drude's, unscreened. All electrons are taken to have one mean free path λ, which isn't calculated. Correlations that make electrons heavier are left out."], "structure": {"cell": {"a": 4.565, "b": 6.49, "c": 13.689}, "sites": [["Hf", "4g", 0, 0.2477, 0], ["Hf", "8l", 0, 0.2511, 0.3328], ["Ru", "2b", 0, 0.5, 0.5], ["Ru", "4i", 0, 0, 0.1665], ["Ru", "4j", 0.5, 0, 0.3336], ["Rh", "2c", 0.5, 0.5, 0]], "relaxed_in": "r²SCAN", "starting_structure": "a calculated one from the Alexandria database"}, "values": {"plasma_frequency_eV": 3.96, "rms_fermi_velocity_1e5_m_per_s": 5.44, "resistivity_times_mean_free_path_1e-16_ohm_m2": 18.5, "lowest_plasma_frequency_eV": 3.79, "highest_plasma_frequency_eV": 4.18, "resistivity_times_mean_free_path_along_best_axis_1e-16_ohm_m2": 16.3, "resistivity_times_mean_free_path_along_worst_axis_1e-16_ohm_m2": 20.8}, "ground_state": {"method": "r²SCAN", "program": "dft", "energy_above_hull_meV_per_atom": 17, "magnetic_order": "none"}, "notes_on_the_results": {"notes": ["The plasma frequency is 4.18 eV along b, 3.91 along a and 3.79 along c, with a root mean square of 3.96. On their own k-mesh, these sums have 0.34 states per eV and atom at the Fermi level.", "The resistivity times λ is 16.3 × 10⁻¹⁶ Ω m² along b, 18.9 along a and 20.8 along c, with a harmonic mean of 18.5."]}, "run_times": {"this_property": ["r²SCAN single point with band energies, 24 runs (12 atoms, 240 k-points): from 9 s (bands at 66 k-points) to 70 s (bands at 979 k-points) on 16 vCPUs, summing to 14 min.", "BoltzTraP2, band interpolation and Boltzmann transport, 4 runs (12 atoms): from 4 s (8 bands, 66 irreducible k-points) to 11 s (9 bands, 1,178 irreducible k-points) on 4 vCPUs (Intel Xeon), summing to 27 s.", "BoltzTraP2, band interpolation and Boltzmann transport, 2 runs (12 atoms, 9 bands): 33 s (3,306 irreducible k-points) and 6.7 min (9,786 irreducible k-points) on 32 vCPUs (AMD EPYC).", "Together these used 7.6 vCPU-hours."]}}